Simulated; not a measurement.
{"formula": "AlSiAsS", "space_group": "P3m1", "property": "dielectric response", "method": {"name": "r²SCAN perturbation theory for the field, and r²SCAN+rVV10 finite displacements for the vibrations, at 0 K", "program": "dft", "known_error": "In our tests against measurements, in r²SCAN, electronic permittivities of main-group and closed-shell compounds were typically 4% too high (65 crystals), and static ones under 20 were 4% off (85, mostly measured at room temperature)."}, "notes": ["In our tests on crystals that have gaps under 1.5 eV and no Pb or Bi, the electronic permittivity was up to 40% off.", "The indices and the reflectance, at normal incidence, hold well below the gap and above the vibrations, and the polarisability is by Clausius and Mossotti's relation. A single permittivity is a mean over directions, and the single index and the reflectance follow from the mean electronic permittivity. The principal indices are listed lowest first, and the birefringence is their spread.", "Tensors have x along a and y in the plane of a and b, and a Born tensor is that of the atom at its site's listed position, with a row for each direction of the field.", "The listed frequencies are harmonic, at Γ and transverse, with each degenerate set given once. Stability away from Γ wasn't calculated.", "The static permittivity is for a cell that keeps its shape, so it leaves out any part from a piezoelectric strain.", "The remaining notes are on the crystal's structure and ground state.", "The gap in r²SCAN+rVV10 is typically 20 to 30% too narrow, by our tests."], "structure": {"cell": {"a": 3.641, "c": 7.882}, "sites": [["Al", "1a", 0, 0, 0], ["Si", "1a", 0, 0, 0.3082], ["As", "1b", "1/3", "2/3", 0.4474], ["S", "1c", "2/3", "1/3", 0.8759]], "relaxed_in": "r²SCAN+rVV10", "starting_structure": "a calculated one from the Alexandria database"}, "values": {"static_permittivity": 8.31, "electronic_permittivity": 7.09, "ionic_permittivity": 1.23, "refractive_index": 2.66, "principal_refractive_indices": [2.268, 2.839, 2.839], "birefringence": 0.571, "reflectance_below_the_gap": 0.206, "electronic_polarisability_Å3_per_formula_unit": 14.5, "static_permittivity_tensor": [[9.71, 0, 0], [0, 9.71, 0], [0, 0, 5.52]], "electronic_permittivity_tensor": [[8.06, 0, 0], [0, 8.06, 0], [0, 0, 5.14]], "born_charges_e": [{"site": "Al", "mean": 2.06, "tensor": [[2.34, 0, 0], [0, 2.34, 0], [0, 0, 1.5]]}, {"site": "Si", "mean": 0.71, "tensor": [[1.14, 0, 0], [0, 1.14, 0], [0, 0, -0.15]]}, {"site": "As", "mean": -0.9, "tensor": [[-1.21, 0, 0], [0, -1.21, 0], [0, 0, -0.28]]}, {"site": "S", "mean": -1.87, "tensor": [[-2.27, 0, 0], [0, -2.27, 0], [0, 0, -1.08]]}], "infrared_active_frequencies_cm-1": [85, 183, 374, 375, 384, 509], "permittivity_that_each_adds": [0.01, 0.0, 0.08, 0.87, 0.23, 0.04], "other_optical_frequencies_cm-1": [], "highest_polar_longitudinal_frequency_cm-1": 515}, "ground_state": {"method": "r²SCAN+rVV10", "program": "dft", "energy_above_hull_meV_per_atom": 102, "magnetic_order": "none"}, "notes_on_the_results": {"notes": ["Of the 1.23 that the ions add to the mean permittivity, 0.87 comes from the vibration at 375 cm⁻¹ (kinetic energy 55% Al and 44% S) and 0.23 from that at 384 cm⁻¹ (74% Si and 26% As). The polar vibrations' mean frequency, weighted by what each adds and taken over inverse squares, is 380 cm⁻¹. That leaves out those under 374 cm⁻¹, which together add only 0.01.", "The lowest optical vibration's kinetic energy is 35% S, 28% Al and 28% As, and the highest one's 50% Si and 41% Al."]}, "run_times": {"this_property": ["r²SCAN+rVV10 finite-difference Γ-point phonons with their ground state (4 atoms, 243 k-points): 20 s on 16 vCPUs (Intel Xeon).", "r²SCAN DFPT permittivity and Born charges with their ground state (4 atoms, 243 k-points, further k-points of its own for the field's response): 28 s on 4 vCPUs (AMD EPYC).", "Together these used 7.2 vCPU-minutes."]}}